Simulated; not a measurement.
{"formula": "Mn3Cr2Sn(PO4)6", "space_group": "P1", "property": "band gap", "method": {"name": "HSE06, without phonons or spin–orbit coupling", "program": "dft", "known_error": "In our tests on 44 magnetic insulators of 3d metals, HSE06 missed the measured gap, mostly an edge of absorption, by 0.7 eV on average, and was usually too wide."}, "notes": ["Whether the gap is direct is judged in the zone of the magnetic cell, which is twice as large as the crystal's primitive cell and folds its bands.", "HSE06 can hold up moments and open a false gap in a compound that is really a metal, as many with one d electron or a mixed valence are.", "HSE06 with spin–orbit coupling isn't set up here for magnets.", "Spin–orbit coupling, which is left out, may change this gap.", "The remaining notes are on the crystal's structure and ground state.", "r²SCAN+U can choose the wrong magnetic order, or give one to a crystal that really has none.", "With a U, an order of the d orbitals can distort a crystal far more than it really does."], "caution": "The crystal's structure or ground state is in some doubt; see the notes after the results.", "structure": {"cell": {"a": 8.224, "b": 8.376, "c": 8.462, "alpha": 61.5, "beta": 62.61, "gamma": 62.3}, "sites": [["Mn", "1a", 0, 0, 0], ["Mn", "1a", 0.1944, 0.2105, 0.2074], ["Mn", "1a", 0.4851, 0.501, 0.4965], ["Cr", "1a", 0.3408, 0.3563, 0.353], ["Cr", "1a", 0.8428, 0.8612, 0.859], ["Sn", "1a", 0.6904, 0.7136, 0.7099], ["P", "1a", 0.0911, 0.8035, 0.4041], ["P", "1a", 0.2862, 0.598, 0.9097], ["P", "1a", 0.3925, 0.1097, 0.7918], ["P", "1a", 0.5844, 0.9063, 0.3002], ["P", "1a", 0.7923, 0.4026, 0.1012], ["P", "1a", 0.889, 0.3078, 0.6008], ["O", "1a", 0.0129, 0.8264, 0.2644], ["O", "1a", 0.0857, 0.752, 0.9198], ["O", "1a", 0.0942, 0.2962, 0.4587], ["O", "1a", 0.1575, 0.9667, 0.3548], ["O", "1a", 0.2509, 0.6007, 0.4242], ["O", "1a", 0.2554, 0.0313, 0.8046], ["O", "1a", 0.2694, 0.4433, 0.1137], ["O", "1a", 0.3423, 0.1729, 0.9506], ["O", "1a", 0.3442, 0.5244, 0.7566], ["O", "1a", 0.4193, 0.2664, 0.5883], ["O", "1a", 0.4264, 0.1095, 0.2859], ["O", "1a", 0.4401, 0.6694, 0.8866], ["O", "1a", 0.5082, 0.7484, 0.3577], ["O", "1a", 0.587, 0.4208, 0.2452], ["O", "1a", 0.6024, 0.9544, 0.7814], ["O", "1a", 0.6526, 0.8772, 0.4558], ["O", "1a", 0.7337, 0.9193, 0.1032], ["O", "1a", 0.7369, 0.3631, 0.5152], ["O", "1a", 0.7802, 0.6124, 0.9483], ["O", "1a", 0.8379, 0.2598, 0.0183], ["O", "1a", 0.8429, 0.4625, 0.6764], ["O", "1a", 0.8951, 0.1076, 0.7524], ["O", "1a", 0.9409, 0.7882, 0.6094], ["O", "1a", 0.9481, 0.3614, 0.1777]], "relaxed_in": "r²SCAN+U (U = 1.7 eV on Mn and 1 eV on Cr)", "starting_structure": "a calculated one from the Alexandria database"}, "values": {"band_gap_eV": 1.42, "gap_type": "indirect", "least_direct_gap_eV": 1.47, "band_gap_with_spin_orbit_eV": null, "sizes_of_the_largest_moments_within_atomic_spheres_μB": {"Mn": 4.07, "Cr": 2.53}}, "ground_state": {"method": "r²SCAN+U", "program": "dft", "energy_above_hull_meV_per_atom": 95, "band_gap_eV": 0.28, "band_gap_with_spin_orbit_eV": 0.28, "magnetic_order": "antiferromagnetic"}, "notes_on_the_results": {"notes": ["The remaining notes are on the crystal's structure and ground state.", "The crystal's relaxation began in space group R3 with 36 atoms in the primitive cell, and didn't keep that symmetry."]}, "run_times": {"this_property": ["HSE06 single point with band energies, 2 runs (72 atoms, 6 k-points, spin-polarised): 4.0 min (bands at 6 k-points) and 4.0 min (bands at 7 k-points) on 32 vCPUs."]}}